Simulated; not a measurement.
{"material": "amorphous In₆₁Ga₂₆Sn₁₃ oxide", "nominal_atomic_percent": {"Ga": 10.14, "In": 23.78, "O": 61.01, "Sn": 5.07}, "how_its_cells_were_made": "The learned potential PET-MAD-S 1.6 cooled 6 melts of about 100 atoms (starting temperature 3200 to 3600 K) at 71 to 80 K/ps, with its pressure corrected to DFT's, to 45% of their starting temperature, and then to 300 K in a few ps. VASP, in r²SCAN+rVV10 without spin, then relaxed each glass's atoms and volume at 0 K. Springs kept the hot anions from pairing. So fast a quench leaves more disorder than a real glass has, and the composition may really crystallise or unmix.", "cell": "Number 5 of 5. One cell's values scatter about the glass's.", "atoms_in_the_cell": {"Ga": 10, "In": 24, "O": 61, "Sn": 5}, "structure": {"method": "A learned potential's quench, last relaxed in r²SCAN+rVV10 by our DFT code.", "cubic_cell_side_angstrom": 10.867, "positions_angstrom": {"Ga": [[3.05, 10.23, 1.05], [5.28, 5.97, 9.39], [2.32, 1.81, 7.17], [9.61, 8.34, 1.97], [1.92, 1.7, 10.44], [2.72, 10.45, 4.21], [7.11, 3.82, 9.86], [0.54, 6.24, 0.74], [2.81, 7.96, 9.86], [8.49, 0.21, 0.42]], "In": [[10.21, 0.84, 8.54], [10.08, 8.41, 9.74], [6.2, 9.41, 10.05], [7.75, 5.88, 1.26], [3.93, 7.08, 6.78], [4.63, 5.31, 3.76], [1.91, 3.0, 2.74], [9.12, 10.32, 5.15], [4.8, 10.38, 6.66], [10.02, 5.14, 8.68], [7.12, 1.27, 7.93], [0.11, 0.33, 2.61], [1.84, 7.59, 3.75], [8.17, 2.5, 3.07], [10.26, 3.22, 0.57], [2.67, 4.44, 9.67], [4.85, 2.7, 1.19], [1.43, 9.47, 7.08], [9.89, 7.25, 6.16], [4.81, 2.18, 4.67], [10.36, 5.27, 3.51], [4.51, 7.21, 1.41], [7.04, 7.72, 7.6], [4.93, 3.67, 7.37]], "O": [[6.69, 2.79, 0.44], [4.3, 0.61, 1.62], [3.09, 6.4, 2.61], [9.57, 6.84, 0.44], [1.74, 1.09, 3.91], [0.21, 9.9, 8.69], [9.72, 9.67, 0.62], [4.8, 4.12, 9.43], [8.04, 8.71, 9.16], [5.73, 5.59, 1.93], [0.7, 4.98, 10.19], [0.64, 4.57, 1.87], [0.18, 7.13, 2.49], [3.25, 5.89, 5.21], [0.7, 3.67, 4.51], [2.2, 9.59, 2.57], [10.77, 4.13, 6.95], [9.72, 1.33, 4.17], [2.85, 0.13, 6.72], [10.54, 7.05, 8.15], [8.09, 8.47, 5.83], [6.22, 6.4, 4.69], [10.68, 9.17, 5.9], [7.95, 7.65, 2.49], [2.91, 3.09, 0.54], [2.26, 10.81, 10.45], [5.47, 5.8, 7.44], [3.65, 6.33, 10.38], [8.87, 1.02, 6.75], [8.89, 6.09, 4.66], [4.51, 0.08, 4.4], [5.33, 8.66, 2.86], [2.88, 8.35, 8.08], [3.11, 3.14, 6.1], [0.56, 1.43, 6.83], [8.84, 4.3, 2.21], [8.96, 4.0, 10.01], [9.99, 9.58, 3.31], [9.16, 1.49, 1.53], [5.41, 1.59, 6.59], [8.4, 0.82, 9.57], [4.07, 8.88, 0.2], [6.24, 1.8, 3.07], [2.56, 8.87, 5.21], [0.9, 1.78, 1.4], [1.21, 7.78, 10.73], [8.24, 5.93, 7.26], [5.45, 7.8, 9.01], [7.23, 10.18, 4.05], [3.93, 3.36, 3.13], [5.81, 10.65, 8.47], [6.84, 10.37, 0.92], [5.72, 4.0, 5.28], [0.69, 6.34, 5.14], [2.57, 5.41, 7.75], [8.45, 3.41, 5.06], [6.91, 5.68, 10.22], [2.75, 2.42, 8.81], [6.99, 3.32, 8.07], [5.45, 8.49, 6.18], [0.24, 2.19, 9.79]], "Sn": [[5.81, 10.66, 2.7], [6.87, 8.17, 4.17], [10.17, 2.55, 5.73], [1.72, 4.8, 6.05], [7.44, 5.05, 5.66]]}}, "density": {"method": "The volume that VASP's r²SCAN+rVV10 gave after the learned potential's quench.", "known_error": "It was 4% from the measured density (root mean square) in 45 oxide glasses and dense films.", "g_per_cm3": 6.5}, "thermal_conductivity": {"method": "Calculated by the harmonic theory of Allen and Feldman, in r²SCAN+rVV10 without spin, by our plane-wave PAW DFT code. That relaxed the cell's atoms again at its volume, to 0.003 eV/Å, and found its force constants by perturbation theory, at 500 eV and Γ. They were interpolated to 4×4×4 wavevectors, with the long-ranged forces of the Born charges. A mode's diffusivity sums its couplings to the others by the heat flux, and we gave that sum's delta function a Gaussian's standard deviation of 1 meV, which is four spacings of the lower half of the modes. The modes have Bose–Einstein statistics, and the structure is frozen at every temperature. Anharmonicity, the long free paths of sound waves, any electrons' heat and a film's interfaces are left out.", "known_error": "It usually reads low, and it failed its check on films. For about 55 bulk oxide glasses at room temperature, it gave a median 0.8 of the measured value, and 0.65 to 1.1 for eight in ten. About a quarter of those were measured as diffusivities, which we multiplied by our own heat capacities. For 19 oxide and nitride films the median was 0.8 too, but that range was 0.5 to 1.6, and it predicted the changes between one laboratory's films no better than assuming none. In–Zn and In–Ga–Zn oxides read 0.45 to 0.75, and no oxide of Hf or Zr could be checked. Other temperatures are nearly unchecked, and the cold values can be much lower still, as Si₃N₄'s was at 100 K.", "cautions": ["Some of these results are doubtful; see the notes after them."], "at_300_k_w_per_m_k": 0.774, "along_x_y_and_z_at_300_k_w_per_m_k": [0.767, 0.778, 0.775], "by_temperature_w_per_m_k": {"100 K": 0.436, "150 K": 0.572, "200 K": 0.665, "250 K": 0.729, "300 K": 0.774, "400 K": 0.827, "500 K": 0.857, "600 K": 0.874}, "notes_on_the_results": {"cautions": ["In this cell, the Bragg reflections are near or over our limit for a glass, so there may be some crystalline order."]}}, "dielectric_response": {"method": "Perturbation theory in r²SCAN+rVV10 by our DFT code, on a shifted 2×2×2 mesh, with the ions' part from the harmonic modes at Γ. One soft mode can dominate that part in a cell.", "known_error": "These weren't themselves checked against measurements. In 356 oxide cells both constants were a median 2% above those of a method in VASP, whose static constant erred by about 25% against measured oxides. That one was 1.6 to 1.8 times too high for five of nine films with much La or Zr, and only 0.4 to 0.6 of the four highest measured constants, those of Nb₂O₅, SrTa₂O₆, LaLuO₃ and a bismuth borate.", "electronic_dielectric_constant": 4.26, "static_dielectric_constant": 14.4, "mean_born_charges_e": {"Ga": 2.94, "In": 3.28, "O": -2.1, "Sn": 4.05}}, "notes_on_the_results": {"remarks": ["One melt gave no relaxation. The relaxation stalled."]}, "run_times": ["r²SCAN+rVV10 relaxation, perturbation theory with a field and Allen–Feldman sums in our DFT code (100 atoms): 744 s on 16 vCPUs (AMD EPYC)."]}